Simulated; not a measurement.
{"formula": "Cd3GeBr8", "space_group": "R-3m", "property": "band gap", "method": {"name": "HSE06, without phonons or spin–orbit coupling, but for the values that name the coupling", "program": "dft", "known_error": "In our tests on 31 oxides and halides of Zn, Cd, Ga, In, Ge, Sn or Sb, HSE06's gap was nearly always narrower than the measured one, by 0.55 eV on average."}, "notes": ["HSE06's band edges were sought on its k-mesh, at points where the ground state's bands lie at or near their edges, and where its own levels pointed to a narrower gap. So a place that symmetry doesn't fix is usually taken from those bands, and is only rough.", "Coordinates of k are in the reciprocal axes of the conventional cell."], "structure": {"cell": {"a": 7.976, "c": 18.921}, "sites": [["Cd", "9d", 0.5, 0, 0.5], ["Ge", "3b", 0, 0, 0.5], ["Br", "6c", 0, 0, 0.2492], ["Br", "18h", 0.1651, 0.8349, 0.0831]], "relaxed_in": "r²SCAN+rVV10", "starting_structure": "a calculated one from the Alexandria database"}, "values": {"band_gap_eV": 3.15, "gap_type": "indirect", "valence_top_at": "near k = (0.24, 0.49, 0.52)", "conduction_bottom_at": "Γ", "least_direct_gap_eV": 4.11, "least_direct_gap_at": "zone-boundary point k = (0, 0, 1.5)", "band_gap_with_spin_orbit_eV": 3.13}, "ground_state": {"method": "r²SCAN+rVV10", "program": "dft", "energy_above_hull_meV_per_atom": 8, "band_gap_eV": 2.61, "magnetic_order": "none"}, "notes_on_the_results": {"notes": ["The gap with spin–orbit coupling is HSE06's, less the 0.02 eV that the coupling takes from the gap in r²SCAN on this structure.", "The remaining notes are on the crystal's structure and ground state.", "The crystal's relaxation began in space group C2/m with 12 atoms in the primitive cell, and ended within 0.03 Å of the higher symmetry of space group R-3m."]}, "run_times": {"this_property": ["HSE06 single point with band energies (12 atoms, 3×3×3 k-mesh, bands at 8 k-points): 15 s on 16 vCPUs (AMD EPYC).", "r²SCAN single point, 2 runs (12 atoms): 6 s (3×3×3 k-mesh) and 16 s (5×5×5 k-mesh) on 4 vCPUs (Intel Xeon).", "r²SCAN single point with band energies, 2 runs (12 atoms, 3×3×3 k-mesh): 7 s (bands at 81 k-points) and 10 s (bands at 62 k-points) on 16 vCPUs (Intel Xeon).", "r²SCAN single point with band energies (12 atoms, 3×3×3 k-mesh, bands at 17 k-points): 8 s on 4 vCPUs (Intel Xeon).", "r²SCAN+SOC single point with band energies (12 atoms, 3×3×3 k-mesh, with a search for the band edges over many further k-points): 6 s on 16 vCPUs (AMD EPYC).", "Together these used 12 vCPU-minutes.", "Of these, the runs added for a study of the band edges with spin–orbit coupling (methods run: r²SCAN, r²SCAN+SOC) used 8.1 vCPU-minutes.", "A calculation may also rest on runs that weren't added for it."]}}